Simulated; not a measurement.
{"formula": "Cu2In2O5", "space_group": "Pna2_1", "property": "Bader charges", "method": {"name": "r²SCAN, with Bader's analysis of the density", "program": "our DFT code", "known_error": "In our tests on over 100 crystals, our DFT code's and VASP's mean charges of an element differed by 0.01 e in the median, and by about 0.3 e at most, in perchlorates, where our DFT code's match a calculation with all the electrons."}, "notes": ["A Bader charge is not an oxidation state: in a salt it's usually smaller, and in an alloy it also counts how the atoms share the space.", "Our own script averages the atoms' charges, and gives any maximum of the density on a bond between two like atoms of a non-metal or metalloid to those atoms.", "The remaining notes are on the crystal's structure and ground state.", "r²SCAN can choose the wrong magnetic order, or give one to a crystal that really has none."], "caution": "The crystal's structure or ground state is in some doubt; see the notes after the results.", "values": {"mean_charges_e": {"Cu": 1.13, "In": 1.96, "O": -1.24}, "mean_basin_volumes_Å3": {"Cu": 10.6, "In": 11.8, "O": 12.5}}, "structure": {"cell": {"a": 10.576, "b": 3.296, "c": 12.301}, "sites": [["Cu", "4a", 0.0095, 0.1631, 0], ["Cu", "4a", 0.2401, 0.3466, 0.1062], ["In", "4a", 0.0384, 0.2907, 0.718], ["In", "4a", 0.2117, 0.2885, 0.3886], ["O", "4a", 0.071, 0.2115, 0.1503], ["O", "4a", 0.0776, 0.7755, 0.3593], ["O", "4a", 0.1244, 0.1893, 0.5528], ["O", "4a", 0.1723, 0.7911, 0.7467], ["O", "4a", 0.1787, 0.295, 0.9558]], "relaxed_in": "r²SCAN", "starting_structure": "a measured one from the Crystallography Open Database"}, "ground_state": {"method": "r²SCAN", "program": "our DFT code", "energy_above_hull_meV_per_atom": 25, "magnetic_order": "antiferromagnetic"}, "notes_on_the_results": {"notes": ["The remaining notes are on the crystal's structure and ground state.", "Without a U, the gap in r²SCAN of a compound with moments on an open d shell can be several times too narrow."]}, "run_times": {"this_property": ["Our DFT code, r²SCAN single point with Bader charges (36 atoms, 108 k-points, spin-polarised): 2.4 min on 16 vCPUs (AMD EPYC)."]}}